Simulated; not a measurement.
{"formula": "V2Rh3Zn", "space_group": "P4/mmm", "property": "magnetic moments under pressure", "method": {"name": "r²SCAN, from cells of slightly less and more volume with the shape and atoms relaxed, at 0 K", "program": "dft", "known_error": "In our tests of r²SCAN on three strongly magnetic metals, the net moment's fall with pressure was within 12% of the measured one in two of them, but three times too small in YFe₂, and in 29 crystals whose d ln m/d ln V was 1 or more, another meta-GGA found no magnetic order in half, and typically differed by a factor of two in the rest."}, "notes": ["The remaining notes are on the crystal's structure and ground state.", "r²SCAN can give a metal moments that are too large, or that the real one lacks, and can choose the wrong order."], "values": {"log_moment_slope_with_log_volume": 3.83, "hydrostatic_bulk_modulus_GPa": 215}, "structure": {"cell": {"a": 2.811, "c": 10.254}, "sites": [["V", "2g", 0, 0, 0.1731], ["Rh", "1c", 0.5, 0.5, 0], ["Rh", "2h", 0.5, 0.5, 0.3309], ["Zn", "1b", 0, 0, 0.5]], "relaxed_in": "r²SCAN", "starting_structure": "a calculated one from the Alexandria database"}, "ground_state": {"method": "r²SCAN", "program": "dft", "energy_above_hull_meV_per_atom": 26, "magnetic_order": "antiferromagnetic"}, "notes_on_the_results": {"notes": ["With 2% less and more volume (steps of 0.02 in ln V), and the shape and atoms relaxed, in the same magnetic order, the pressure changes by +4.53 and −4.05 GPa, which is a bulk modulus of 215 GPa. Each 1% of volume changes a by 0.33% and c by 0.34%.", "The integral of the spin density's size, which is 0.41 μB per atom, changes by −6.73% when squeezed and by +8.60% when stretched, so d ln m/d ln V is 3.83."]}, "run_times": {"this_property": ["r²SCAN relaxation in a fixed cell, 5 runs (12 atoms, 676 k-points, spin-polarised): from 24 s (3 steps) to 64 s (2 steps) on 16 vCPUs, summing to 2.9 min."]}}